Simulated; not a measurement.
{"series": "Core levels after adsorption of the compounds MCp(NMe2)3 on α-cristobalite SiO₂(101) with 4.9 single silanols per nm²", "what_changes": "the central atom M", "about": "These values are gathered from the members' own records, and the series may have further members that aren't given here. A pair of members is compared in the methods that have both. The methods disagree on it if two put it in opposite orders, each by more than any stated margin, and it's otherwise too close to tell if one is within that margin. Signs are counted likewise. A percentage is null where the mean size is within the margin. Agreement between methods doesn't show that they're right.", "quantities": [{"quantity": "shift of the named atom's line from the free molecule's, in eV", "methods_and_checks": ["Plane-wave PAW DFT in VASP 6.6.1, as the difference of total energies with and without a core hole, corrected on a surface for the hole's periodic images. Each functional takes the same structure, which r²SCAN+rVV10 in our DFT code relaxed, mostly from a learned potential's proposal. Each element's binding energies are tied to one measured line, so the functionals' agreement on their size shows little, and it's their changes between members that test them. The runs have a frozen core, and on our test molecules r²SCAN's 2p shifts of Al, Si, P and S were on average 6 to 7% larger than all-electron PySCF's, by up to 0.6 eV, and some metals' were off by as large a share or more. A small shift whose initial- and final-state parts nearly cancel can be off by a larger one. A member with unlike atoms of an element gives the sort that its note names. Unless the quantity names an element, that atom can be of another element from one member to the next, as the one that binds comes first. Outside metals each face has its own zero, its vacuum level, so a change of binding energy between faces includes that of their potentials, and spectra wouldn't show it as it stands. Members can differ in their site and coverage, and their own records have the known errors."], "members": [{"member": "ZrCp(NMe2)3", "note": "3d5/2 of Zr in ZrCp(NMe2)3 (which has no bond to the surface), bonded to 3 N and 5 C; counted from free ZrCp(NMe2)3's Zr bonded to 3 N and 5 C; its sort is unchecked against measurements", "r²SCAN": 0.74, "HSE06": 0.72, "PBEsol": 0.71}, {"member": "HfCp(NMe2)3", "note": "4f7/2 of Hf in HfCp(NMe2)3 (which has no bond to the surface), bonded to 3 N and 5 C; counted from free HfCp(NMe2)3's Hf bonded to 3 N and 5 C; its sort is unchecked against measurements", "r²SCAN": 0.77, "HSE06": 0.76, "PBEsol": 0.75}], "agreement": {"margin": 0.1, "all methods": {"on_each_member's_sign": {"agree": 2, "disagree": 0}, "on_each_pair's_order": {"agree": 0, "disagree": 0, "too_close_to_tell": 1}}, "HSE06 against r²SCAN": {"on_each_member's_sign": {"agree": 2, "disagree": 0}, "on_each_pair's_order": {"agree": 0, "disagree": 0, "too_close_to_tell": 1}, "mean_difference": -0.015, "mean_absolute_difference_as_percent_of_the_mean_size": 2.0, "mean_absolute_difference_in_changes_between_members_as_percent_of_their_mean_size": null}, "PBEsol against r²SCAN": {"on_each_member's_sign": {"agree": 2, "disagree": 0}, "on_each_pair's_order": {"agree": 0, "disagree": 0, "too_close_to_tell": 1}, "mean_difference": -0.025, "mean_absolute_difference_as_percent_of_the_mean_size": 3.3, "mean_absolute_difference_in_changes_between_members_as_percent_of_their_mean_size": null}}}, {"quantity": "N 1s binding energy from the clean face's vacuum level, in eV", "methods_and_checks": ["Plane-wave PAW DFT in VASP 6.6.1, as the difference of total energies with and without a core hole, corrected on a surface for the hole's periodic images. Each functional takes the same structure, which r²SCAN+rVV10 in our DFT code relaxed, mostly from a learned potential's proposal. Each element's binding energies are tied to one measured line, so the functionals' agreement on their size shows little, and it's their changes between members that test them. The runs have a frozen core, and on our test molecules r²SCAN's 2p shifts of Al, Si, P and S were on average 6 to 7% larger than all-electron PySCF's, by up to 0.6 eV, and some metals' were off by as large a share or more. A small shift whose initial- and final-state parts nearly cancel can be off by a larger one. A member with unlike atoms of an element gives the sort that its note names. Unless the quantity names an element, that atom can be of another element from one member to the next, as the one that binds comes first. Outside metals each face has its own zero, its vacuum level, so a change of binding energy between faces includes that of their potentials, and spectra wouldn't show it as it stands. Members can differ in their site and coverage, and their own records have the known errors."], "members": [{"member": "ZrCp(NMe2)3", "note": "1s of N in ZrCp(NMe2)3 (which has no bond to the surface), bonded to 2 C and Zr; its sort is unchecked against measurements", "r²SCAN": 403.39, "HSE06": 403.38, "PBEsol": 403.57}, {"member": "HfCp(NMe2)3", "note": "1s of N in HfCp(NMe2)3 (which has no bond to the surface), bonded to 2 C and Hf; its sort is unchecked against measurements", "r²SCAN": 403.62, "HSE06": 403.66, "PBEsol": 403.79}], "agreement": {"margin": 0.1, "all methods": {"on_each_member's_sign": {"agree": 2, "disagree": 0}, "on_each_pair's_order": {"agree": 1, "disagree": 0}}, "HSE06 against r²SCAN": {"on_each_member's_sign": {"agree": 2, "disagree": 0}, "on_each_pair's_order": {"agree": 1, "disagree": 0}, "mean_difference": 0.015, "mean_absolute_difference_as_percent_of_the_mean_size": 0.0, "mean_absolute_difference_in_changes_between_members_as_percent_of_their_mean_size": 21.7}, "PBEsol against r²SCAN": {"on_each_member's_sign": {"agree": 2, "disagree": 0}, "on_each_pair's_order": {"agree": 1, "disagree": 0}, "mean_difference": 0.175, "mean_absolute_difference_as_percent_of_the_mean_size": 0.0, "mean_absolute_difference_in_changes_between_members_as_percent_of_their_mean_size": 4.3}}}, {"quantity": "C 1s binding energy from the clean face's vacuum level, in eV", "methods_and_checks": ["Plane-wave PAW DFT in VASP 6.6.1, as the difference of total energies with and without a core hole, corrected on a surface for the hole's periodic images. Each functional takes the same structure, which r²SCAN+rVV10 in our DFT code relaxed, mostly from a learned potential's proposal. Each element's binding energies are tied to one measured line, so the functionals' agreement on their size shows little, and it's their changes between members that test them. The runs have a frozen core, and on our test molecules r²SCAN's 2p shifts of Al, Si, P and S were on average 6 to 7% larger than all-electron PySCF's, by up to 0.6 eV, and some metals' were off by as large a share or more. A small shift whose initial- and final-state parts nearly cancel can be off by a larger one. A member with unlike atoms of an element gives the sort that its note names. Unless the quantity names an element, that atom can be of another element from one member to the next, as the one that binds comes first. Outside metals each face has its own zero, its vacuum level, so a change of binding energy between faces includes that of their potentials, and spectra wouldn't show it as it stands. Members can differ in their site and coverage, and their own records have the known errors."], "members": [{"member": "ZrCp(NMe2)3", "note": "1s of C in ZrCp(NMe2)3 (which has no bond to the surface), bonded to H, 2 C and Zr; its sort is unchecked against measurements", "r²SCAN": 290.32, "HSE06": 290.42, "PBEsol": 290.34}, {"member": "HfCp(NMe2)3", "note": "1s of C in HfCp(NMe2)3 (which has no bond to the surface), bonded to H, 2 C and Hf; its sort is unchecked against measurements", "r²SCAN": 290.3, "HSE06": 290.4, "PBEsol": 290.33}], "agreement": {"margin": 0.1, "all methods": {"on_each_member's_sign": {"agree": 2, "disagree": 0}, "on_each_pair's_order": {"agree": 0, "disagree": 0, "too_close_to_tell": 1}}, "HSE06 against r²SCAN": {"on_each_member's_sign": {"agree": 2, "disagree": 0}, "on_each_pair's_order": {"agree": 0, "disagree": 0, "too_close_to_tell": 1}, "mean_difference": 0.1, "mean_absolute_difference_as_percent_of_the_mean_size": 0.0, "mean_absolute_difference_in_changes_between_members_as_percent_of_their_mean_size": null}, "PBEsol against r²SCAN": {"on_each_member's_sign": {"agree": 2, "disagree": 0}, "on_each_pair's_order": {"agree": 0, "disagree": 0, "too_close_to_tell": 1}, "mean_difference": 0.025, "mean_absolute_difference_as_percent_of_the_mean_size": 0.0, "mean_absolute_difference_in_changes_between_members_as_percent_of_their_mean_size": null}}}]}